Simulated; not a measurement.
{"formula": "MnFeGe", "space_group": "Pmmn", "property": "surface energy and work function", "of": {"face": "(1 0 0)", "termination": "half a plane of MnFeGe, with MnFeGe at 1.54 Å beneath it as cut"}, "method": {"name": "r²SCAN on a slab", "program": "dft", "known_error": "In our r²SCAN tests on four faces of Fe and Ni, work functions were 0.25 to 1.0 eV too low, and Fe's mean surface energy matched measurement; other magnets' are untested."}, "notes": ["The slab was started in the crystal's magnetic order, and no other was tried at the face.", "The surface stress is rough: in our test on one face of a metal, it went from 0.8 to 1.9 N/m with the mesh and the thickness.", "The moments are sizes, for each element's outermost atoms, however deep those lie. Each is within a sphere whose radius is about 0.4 of its atom's shortest bond, so a change in that bond at the face changes the value by that alone.", "The cut leaves half of one plane on each side, and a face that ends in a whole plane can have very different values.", "The slab is bare and stoichiometric. A learned potential (PET-OMat) chose its cut and starting positions, from which r²SCAN relaxed it. A reconstruction may have been missed, and no other thickness was tried.", "The remaining notes are on the crystal's structure and ground state.", "r²SCAN can give a metal moments that are too large, or that the real one lacks, and can choose the wrong order.", "r²SCAN's large moments on Mn made several metals' volumes over 5% too large in our tests."], "caution": "The crystal's structure or ground state is in some doubt; see the notes after the results.", "values": {"surface_energy_J_per_m2": 1.5, "work_function_eV": 4.08, "tensile_surface_stress_averaged_over_directions_N_per_m": 1.0, "outer_atoms_move_out_from_slab_middle_A": {"Mn": -0.29, "Fe": -0.19, "Ge": 0.14}, "moment_within_spheres_of_topmost_atoms_μB": {"Mn": 3.85, "Fe": 2.69}, "their_moment_within_spheres_in_the_crystal_μB": {"Mn": 3.59, "Fe": 2.61}}, "structure": {"origin_choice": 2, "cell": {"a": 3.089, "b": 4.027, "c": 6.647}, "sites": [["Mn", "2a", 0.25, 0.25, 0.1437], ["Fe", "2b", 0.25, 0.75, 0.5272], ["Ge", "2a", 0.25, 0.25, 0.7616]], "relaxed_in": "r²SCAN", "starting_structure": "a calculated one from the Alexandria database", "slab": {"atoms": 48, "thickness_A": 12.4, "surface_cell": {"a": 4.03, "b": 13.29, "gamma": 90.0}}}, "ground_state": {"method": "r²SCAN", "program": "dft", "energy_above_hull_meV_per_atom": 0, "magnetic_order": "antiferromagnetic"}, "notes_on_the_results": {"notes": ["The cut breaks 14.9 Mn–Ge (2.61 Å), 14.9 Mn–Mn (3.09 to 3.18 Å), 7.5 Fe–Fe (2.56 Å), 7.5 Fe–Ge (2.46 Å) and 7.5 Mn–Fe (2.68 Å) bonds per nm², for the two new faces together.", "Another cut of this face gives 1.49 J/m².", "The remaining notes are on the crystal's structure and ground state.", "Against the structure on which the magnetic orders were first compared, the lowest one's relaxation strains the crystal by up to 3.7% and shifts atoms by up to 0.06 Å."]}, "run_times": {"this_property": ["The learned potential PET-OMat, first guess at the structure, which DFT may not use (12 atoms): 7 s on 4 vCPUs (AMD EPYC).", "The learned potential PET-OMat, screening and relaxations of candidate slabs, 3 runs (at most 96 atoms): from 54 s (1 face) to 1.9 min (12 faces) on 16 vCPUs, summing to 4.0 min.", "r²SCAN relaxation in a fixed cell, 4 runs (spin-polarised, cell with vacuum, 5 steps): from 35 s (12 atoms, 108 k-points) to 94 s (48 atoms, 27 k-points) on 16 vCPUs, summing to 3.8 min.", "r²SCAN single point, 7 runs (spin-polarised): from 15 s (12 atoms, 1,260 k-points) to 1.7 min (48 atoms, 70 k-points, cell with vacuum) on 16 vCPUs, summing to 7.2 min.", "Together these used 4.0 vCPU-hours.", "These runs were for 4 cuts of its faces together."]}}